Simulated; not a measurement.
{"formula": "Ca2SF2", "space_group": "P-3m1", "property": "spin–orbit splittings at the band edges", "method": {"name": "r²SCAN with spin–orbit coupling", "program": "dft", "known_error": "In our tests on 11 semiconductors with no atom heavier than tellurium, r²SCAN's split-off energies were typically 5% under the measured ones (in Carrier and Wei, arXiv:cond-mat/0403409), while its gaps are usually too narrow, and its spin splittings have had only one test against measurement (Sakano et al., arXiv:1205.3005)."}, "notes": ["The bands, and so the gap, were made self-consistent with spin–orbit coupling, with no atom moved.", "The crystal has an inversion, which with time reversal keeps every level twofold, so no band's spins are split.", "The remaining notes are on the crystal's structure and ground state.", "The gap in r²SCAN is typically 20 to 30% too narrow, by our tests."], "structure": {"cell": {"a": 3.916, "c": 6.498}, "sites": [["Ca", "2d", "1/3", "2/3", 0.2585], ["S", "1a", 0, 0, 0], ["F", "2d", "1/3", "2/3", 0.6185]], "relaxed_in": "r²SCAN", "starting_structure": "a calculated one, made by putting other elements into a structure from the Materials Project or the Crystallography Open Database and relaxing it with the learned potential PET-OMat"}, "values": {"r²SCAN_gap_without_the_coupling_eV": 4.04, "r²SCAN_gap_with_the_coupling_eV": 4.01, "valence_top_at": "A", "conduction_bottom_at": "Γ", "valence_spin_splitting_meV": 0, "valence_spin_splitting_coefficient_α_eV_Å": 0, "conduction_spin_splitting_meV": 0, "conduction_spin_splitting_coefficient_α_eV_Å": 0}, "ground_state": {"method": "r²SCAN", "program": "dft", "energy_above_hull_meV_per_atom": 35, "magnetic_order": "none"}, "notes_on_the_results": {"notes": ["Without the coupling, neither edge is a threefold level that lies clear of the other bands, so no split-off energy is given."]}, "run_times": {"this_property": ["r²SCAN+SOC single point with band energies (5 atoms, 144 k-points, with a search for the band edges over many further k-points): 5 s on 16 vCPUs (AMD EPYC)."]}}